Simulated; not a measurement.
{"formula": "Mn2O(BO3)", "space_group": "P2_1/c", "property": "electric field gradients and quadrupole couplings", "method": {"name": "r²SCAN+U (U = 1.7 eV on Mn)", "program": "dft", "known_error": "In our tests on 74 crystals, none a known magnet or with a U, 83 quadrupole couplings lay typically 10% from the measured ones, but small ones can be far off, and in four salts with nearly degenerate d orbitals Fe's Mössbauer splittings were mostly 1.6 to 3 times too large."}, "notes": ["The gradients are for atoms at rest. Vzz is the tensor's principal value of largest size. A coupling is the size of eQVzz/h, for the isotope's tabulated quadrupole moment Q (Stone, IAEA, INDC(NDS)-0833, 2021). A site's number counts its element's sites in the structure's order.", "The gradients are those of the magnetic state, whose order, uneven filling of the orbitals or slight distortion can give a site a gradient or an asymmetry that the structure's symmetry forbids. Where it makes a site's atoms differ, the largest is given. An NQR line leaves out the hyperfine field of that order, which would split it.", "The remaining notes are on the crystal's structure and ground state.", "In our tests on oxides, the gap in r²SCAN with a U missed measured ones by 0.5 eV on average, and was about as often too wide as too narrow.", "r²SCAN+U can choose the wrong magnetic order, or give one to a crystal that really has none."], "caution": "Some of these results are doubtful; see the notes after them.", "structure": {"cell": {"a": 3.262, "b": 9.521, "c": 9.802, "beta": 108.5}, "sites": [["Mn", "4e", 0.1038, 0.0975, 0.3256], ["Mn", "4e", 0.28, 0.616, 0.5601], ["B", "4e", 0.44, 0.1713, 0.6354], ["O", "4e", 0.1053, 0.5115, 0.3869], ["O", "4e", 0.3673, 0.2458, 0.5082], ["O", "4e", 0.3549, 0.0322, 0.6287], ["O", "4e", 0.408, 0.7389, 0.7324]], "relaxed_in": "r²SCAN+U (U = 1.7 eV on Mn)", "starting_structure": "a calculated one from the Materials Project"}, "values": {"sites": {"Mn1": {"Vzz_1e21_V_per_m2": 2.98, "asymmetry": 0.49, "isotope": "55Mn", "quadrupole_coupling_size_MHz": 23.7, "highest_NQR_line_MHz": 6.83}, "Mn2": {"Vzz_1e21_V_per_m2": 2.05, "asymmetry": 0.86, "isotope": "55Mn", "quadrupole_coupling_size_MHz": 16.3, "highest_NQR_line_MHz": 4.42}, "B": {"Vzz_1e21_V_per_m2": 2.68, "asymmetry": 0.2, "Vzz_axis": "at 90° to its shortest bond (to O)", "isotope": "11B", "quadrupole_coupling_size_MHz": 2.63, "highest_NQR_line_MHz": 1.32}, "O1": {"Vzz_1e21_V_per_m2": -3.93, "asymmetry": 0.48, "isotope": "17O", "quadrupole_coupling_size_MHz": 2.43, "highest_NQR_line_MHz": 0.701}, "O2": {"Vzz_1e21_V_per_m2": -5.85, "asymmetry": 0.88, "isotope": "17O", "quadrupole_coupling_size_MHz": 3.62, "highest_NQR_line_MHz": 0.976}, "O3": {"Vzz_1e21_V_per_m2": -8.29, "asymmetry": 0.37, "isotope": "17O", "quadrupole_coupling_size_MHz": 5.13, "highest_NQR_line_MHz": 1.5}, "O4": {"Vzz_1e21_V_per_m2": 4.53, "asymmetry": 0.08, "isotope": "17O", "quadrupole_coupling_size_MHz": 2.81, "highest_NQR_line_MHz": 0.841}}}, "ground_state": {"method": "r²SCAN+U", "program": "dft", "energy_above_hull_meV_per_atom": 0, "magnetic_order": "antiferromagnetic"}, "notes_on_the_results": {"notes": ["By Löwdin's projections, B's p orbital along the axis of Vzz holds 0.55 electrons, and the two across it 0.64 each on average. These counts move charge from anions to cations, so they compare only between sites with like neighbours, and to about 0.03 electron. In our tests an imbalance of under 0.2 electron followed the gradient poorly.", "Where the asymmetry is near 1, Vzz's sign and axis say little.", "The remaining notes are on the crystal's structure and ground state.", "The electrons with a U may settle in several states, and this is the lowest that a search found in this cell."]}, "run_times": {"this_property": ["r²SCAN+U single point with electric field gradients (28 atoms, 144 k-points, spin-polarised): 73 s on 16 vCPUs (AMD EPYC).", "r²SCAN+U single point (28 atoms, 144 k-points, spin-polarised): 89 s on 16 vCPUs (AMD EPYC).", "Together these used 43 vCPU-minutes."]}}